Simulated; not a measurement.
{"formula": "TlSnVI6", "space_group": "P312", "property": "magnetic ordering temperature, exchange couplings and magnons", "method": {"name": "r²SCAN+U+rVV10 (U = 1 eV on V) fit to collinear orders' energies, with a classical Monte Carlo", "program": "The DFT code and UppASD 6.0.2", "known_error": "On oxides and fluorides with a U it was mostly too low, and came within a quarter of the measured ordering temperature for 7 of 9 in our first test but only 1 of 11 in a second, where it gave 0.1 to 2 times the measured one, and it was far too high for a ferromagnetic iodide."}, "notes": ["The couplings are from the energies of collinear orders, with the relaxed crystal held. 10 runs were made, in cells of up to 36 atoms. The k-meshes have 16 to 36 points.", "The Curie–Weiss temperature is much rougher than an ordering temperature, and can have the wrong sign where couplings compete.", "A coupling's neighbours are the number of such pairs that an atom of its first site has, on average.", "With the same couplings, quantum spins S would have mean-field and Curie–Weiss temperatures (S + 1)/S times as large as these classical ones.", "With a U the couplings and magnons may still be too strong. Classical spins order too low, which can hide that in the temperature.", "The values leave out spin–orbit coupling.", "The remaining notes are on the crystal's structure and ground state.", "In our tests on five chlorides and bromides, the gap in r²SCAN with a U was up to 1.5 eV too narrow.", "r²SCAN+U+rVV10 can choose the wrong magnetic order, or give one to a crystal that really has none."], "caution": "Some of these results are doubtful; see the notes after them.", "structure": {"cell": {"a": 7.551, "c": 7.332}, "sites": [["Tl", "1a", 0, 0, 0], ["Sn", "1d", "1/3", "2/3", 0.5], ["V", "1f", "2/3", "1/3", 0.5], ["I", "6l", 0.3743, 0.0186, 0.728]], "relaxed_in": "r²SCAN+U+rVV10 (U = 1 eV on V)", "starting_structure": "a calculated one from the Alexandria database"}, "values": {"neel_temperature_K": 185, "mean_field_temperature_K": 374, "curie_weiss_temperature_K": 374, "model_keeps_the_order": true, "magnon_bandwidth_meV": 145, "mean_spins_with_what_they_induce_μB": {"V": 2.0}, "chief_couplings": [{"pair": "V–V", "distance_Å": 7.55, "neighbours": 6, "J_meV": 16.1}]}, "ground_state": {"method": "r²SCAN+U+rVV10", "program": "dft", "energy_above_hull_meV_per_atom": 50, "magnetic_order": "antiferromagnetic"}, "notes_on_the_results": {"notes": ["They are fitted to E = −Σ J e·e over pairs of unit vectors, so a positive J favours parallel spins. There are 2 couplings, out to 7.6 Å, which take in those of longer bonds. Of the couplings, 1 is too small to tell from none, and taken as none. The fit misses the energies by 1.5 meV per spin, where those energies span 67 meV per spin. So large a misfit could hide weak couplings that matter, so the results are rough.", "All of one atom's couplings add up to: V +96.8 meV.", "In the model this order is stable against every small turn, so no spiral, canting or other order lies lower.", "In one direction its order has next to no stiffness, since its layers or chains are hardly coupled or since couplings cancel, and a lone layer or chain of such spins never quite orders. So the Monte Carlo's figure is only an estimate: the temperature at which the order spreads across the finite sample that was simulated, or across one of its layers. Whether and where the real crystal orders would depend on its anisotropy and on quantum fluctuations, which are left out.", "The magnons are from linear spin-wave theory without anisotropy, and a softer mode lies below the long waves, so no speed is given for them.", "The remaining notes are on the crystal's structure and ground state.", "The ground state's band edges weren't searched for again with spin–orbit coupling, so its gap with that may be too wide."]}, "run_times": {"this_property": ["r²SCAN+U+rVV10 single point, 10 runs (spin-polarised): from 10 s (18 atoms, 32 k-points) to 60 s (36 atoms, 16 k-points) on 16 vCPUs, summing to 6.4 min.", "UppASD, classical Heisenberg Monte Carlo temperature scan with the model's ground state and spin waves (2 spins and 6 couplings per cell, supercells of some thousands of spins): 19 s on 16 vCPUs (Intel Xeon).", "Together these used 1.8 vCPU-hours."]}}